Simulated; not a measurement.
{"formula": "Sr3Ti2O5F4", "space_group": "I4/mmm", "property": "quasiparticle band gap", "method": {"name": "G₀W₀ from r²SCAN with the DFT code's correction for the incomplete basis, without phonons or spin–orbit coupling, but for the values that name the coupling", "program": "The DFT code, with the basis correction from", "known_error": "In our tests on 28 compounds of Ti, V or Cr, G₀W₀ from r²SCAN with the basis correction and the self-energy's diagonal alone missed 9 measured band gaps by 0.3 eV on average (by 6% in the median) and by 0.9 at worst, and was too wide in 7 and too narrow in 2. It lay from 0.27 eV below to 2.61 eV above the 19 measured optical gaps, which excitons can lower, and differed from them by 32% in the median. Spin–orbit coupling was included in 24 of those tests."}, "notes": ["For the gap with spin–orbit coupling, each band edge is moved as the coupling moves it in r²SCAN.", "Excitons absorb light below this gap: by some tens of meV in a covalent semiconductor, by up to several tenths of an eV in an oxide, and by 1 to 4 eV where molecular ions or separate groups, such as NO₂⁻ or VO₄³⁻, hold them.", "Coordinates of k are in the reciprocal axes of the conventional cell."], "values": {"band_gap_eV": 3.33, "gap_type": "indirect", "valence_top_at": "zone-boundary point k = (0.5, 0.5, 0.5)", "conduction_bottom_at": "Γ", "least_direct_gap_eV": 4.04, "least_direct_gap_at": "zone-boundary point k = (0, 0, 1)", "numerical_error_eV": 0.25, "quasiparticle_weight_at_valence_top": 0.73, "quasiparticle_weight_at_conduction_bottom": 0.75, "gap_between_the_same_states_in_r²SCAN_eV": 2.02, "gap_between_the_same_states_with_bare_exchange_eV": 14.1, "band_gap_with_spin_orbit_eV": 3.32, "least_direct_gap_with_spin_orbit_eV": 4.02}, "measured": ["Measured: band gap 3.51 eV (powder, 295 K, diffuse reflectance)."], "structure": {"cell": {"a": 3.889, "c": 23.202}, "sites": [["Sr", "2a", 0, 0, 0], ["Sr", "4e", 0, 0, 0.186], ["Ti", "4e", 0, 0, 0.4174], ["O", "2b", 0, 0, 0.5], ["O", "8g", 0, 0.5, 0.0845], ["F", "4d", 0, 0.5, 0.25], ["F", "4e", 0, 0, 0.3329]], "relaxed_in": "r²SCAN", "starting_structure": "a calculated one from the Open Quantum Materials Database"}, "ground_state": {"method": "r²SCAN", "program": "dft", "energy_above_hull_meV_per_atom": 53, "band_gap_eV": 2.02, "magnetic_order": "none"}, "notes_on_the_results": {"notes": ["On 72 k-points, with the screening and the empty bands cut off at 100 eV, G₀W₀'s gap is an unconverged 3.40 eV between the final edge states. Extrapolating the mesh, from 36 and 72 points, changes that by −0.03 eV. The DFT code's own correction for the incomplete basis, taken from two further runs on that finer mesh, one without it and one with it and with the program's own choice of bands and screening cutoff, changes it by −0.04 eV. An edge lies between the mesh's points, where the correction is interpolated. The numerical error is about ±0.25 eV, mostly from the basis. The basis's share of that error isn't measured for this crystal, but is taken as 40% of the correction, and at least 0.25 eV.", "The compact d levels of Ti converge very slowly with the basis in GW, so where they form a band edge, the gap rests on the DFT code's correction for that basis, and may be off by a few tenths of an eV. Its accuracy isn't established for Ti, where the error may be larger.", "Spin–orbit coupling changes r²SCAN's gap by under 0.02 eV.", "As is usual, this G₀W₀ takes only the self-energy's diagonal, and linearises the quasiparticle equation. The weights Z are from the runs without the basis correction.", "The DFT code gives the quasiparticle levels and their correction for the basis, and our own scripts extrapolate them in k-points and interpolate them onto a denser mesh of k-points."]}, "run_times": {"this_property": ["G₀W₀@r²SCAN quasiparticle energies with their ground state (14 atoms, 36 k-points, 454 bands, 100 eV screening cutoff): 33 s on 4 vCPUs (AMD EPYC).", "G₀W₀@r²SCAN quasiparticle energies with their ground state (14 atoms, 72 k-points, 454 bands, 100 eV screening cutoff): 20 s on 16 vCPUs (AMD EPYC).", "r²SCAN single point with band energies, 2 runs (14 atoms, 49 k-points): 6 s (bands at 11 k-points) and 6 s (bands at 1 k-point) on 4 vCPUs (AMD EPYC).", "G₀W₀@r²SCAN quasiparticle energies without the basis correction, with their ground state (14 atoms, 72 k-points, 454 bands, 100 eV screening cutoff): 82 s on 4 vCPUs (Intel Xeon).", "G₀W₀@r²SCAN quasiparticle energies with the basis correction, with their ground state (14 atoms, 72 k-points, 314 bands, 100 eV screening cutoff): 79 s on 4 vCPUs (Intel Xeon).", "r²SCAN+SOC single point with band energies (14 atoms, 49 k-points, with a search for the band edges over many further k-points): 15 s on 16 vCPUs (AMD EPYC).", "Together these used 23 vCPU-minutes."]}}